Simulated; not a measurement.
{"formula": "FeNi9Ge2", "space_group": "P4/mmm", "property": "Bader charges", "method": {"name": "r²SCAN, with Bader's analysis of the density", "program": "our DFT code", "known_error": "In our tests on over 100 crystals, our DFT code's and VASP's mean charges of an element differed by 0.01 e in the median, and by about 0.3 e at most, in perchlorates, where our DFT code's match a calculation with all the electrons."}, "notes": ["Sites are numbered by element in the order of the structure's list, and are given only where an element's atoms differ by 0.05 e or more.", "A Bader charge is not an oxidation state: in a salt it's usually smaller, and in an alloy it also counts how the atoms share the space.", "Our own script averages the atoms' charges, and gives any maximum of the density on a bond between two like atoms of a non-metal or metalloid to those atoms.", "Electrons between the atoms, as in an electride, count as an atom's unless the density has a maximum there.", "The remaining notes are on the crystal's structure and ground state.", "r²SCAN puts the magnetic metals Cr, Fe and Co too low in energy beside many of their compounds, so one that has been made can seem unstable, most of all where that element is among its competing phases.", "r²SCAN can give a metal moments that are too large, or that the real one lacks, and can choose the wrong order."], "caution": "The crystal's structure or ground state is in some doubt; see the notes after the results.", "values": {"mean_charges_e": {"Fe": 0.55, "Ni": -0.1, "Ge": 0.19}, "charges_of_unlike_sites_e": {"Ni1": -0.14, "Ni2": -0.07, "Ni3": -0.08, "Ni4": -0.12}, "mean_basin_volumes_Å3": {"Fe": 10.0, "Ni": 10.8, "Ge": 12.4}}, "structure": {"cell": {"a": 3.536, "c": 10.551}, "sites": [["Fe", "1a", 0, 0, 0], ["Ni", "1c", 0.5, 0.5, 0], ["Ni", "2e", 0, 0.5, 0.5], ["Ni", "2h", 0.5, 0.5, 0.3334], ["Ni", "4i", 0, 0.5, 0.1639], ["Ge", "2g", 0, 0, 0.3328]], "relaxed_in": "r²SCAN", "starting_structure": "a calculated one from the Alexandria database"}, "ground_state": {"method": "r²SCAN", "program": "our DFT code", "energy_above_hull_meV_per_atom": 12, "magnetic_order": "ferromagnetic", "kind_of_order_is_decided_in_this_method": false}, "notes_on_the_results": {"notes": ["The remaining notes are on the crystal's structure and ground state.", "The magnetic order is undecided, since the lowest states are too close to rank with confidence."]}, "run_times": {"this_property": ["Our DFT code, r²SCAN single point with Bader charges (12 atoms, 784 k-points, spin-polarised): 50 s on 16 vCPUs (AMD EPYC)."]}}